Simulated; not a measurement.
{"material": "Al3Sc", "structure_type": "L12", "space_group": "Pm-3m (221)", "method": "Plane-wave PAW DFT, on a perfect, fully ordered crystal. r²SCAN, PBEsol and RPBE each relaxed it at 0 K within its space group, and searched its primitive cell for a lower electronic or magnetic state. Each keeps its own lattice. The main method is r²SCAN, whose lattice and moments any further method takes, with no such search. Spin–orbit coupling is left out unless it's named. Each film or square line is a flawless single crystal at 295 K, with the bulk's bands, and with walls that are assumed to scatter every electron diffusely. Grain boundaries, liners, surface states and confinement are left out, so the narrowest widths only show that model's limit. It's solved in the relaxation-time approximation, in which each state takes the transport time of the nearest patch of the Fermi surface in the bulk's full Boltzmann solution for scattering by phonons. A mean is over 192 evenly spread orientations, as for long grains in series.", "lab_check": "This model passed its lab check on elemental metals' films. With diffuse faces the main method differed from 16 measured rises in resistivity of thin single-crystal films, of 6 elemental metals and nearly all from one laboratory, by 39% on average (12 too low), where our limit for passing is 50%, and gave about half of the one magnet's. It differed from 12 less certain values by a factor of 1.5 on average. An earlier study of this model missed a stricter limit on more films. Lines are unchecked. No compound has a firm check.", "conventional_cell_by_method": {"r²SCAN": {"a_A": 4.0866}, "PBEsol": {"a_A": 4.0712}, "RPBE": {"a_A": 4.1379}}, "primitive_cell_in_r²SCAN": {"vectors_A": [[4.0866, 0.0, 0.0], [0.0, 4.0866, 0.0], [0.0, 0.0, 4.0866]], "fractional_sites": [["Sc", 0.0, 0.0, 0.0], ["Al", 0.0, 0.5, 0.5], ["Al", 0.5, 0.0, 0.5], ["Al", 0.5, 0.5, 0.0]]}, "largest_difference_from_a_fuller_solution_on_the_Cartesian_axes_at_5_to_20_nm_percent": {"r²SCAN": 0.4, "PBEsol": 0.5, "RPBE": 0.5}, "widths_nm": [2, 3, 4, 5, 7, 10, 15, 20, 30, 50], "mean_resistivity_uohm_cm": {"r²SCAN": {"bulk": 6.12, "film": [31.2, 23.9, 20.1, 17.6, 14.6, 12.3, 10.3, 9.27, 8.2, 7.32], "line": [68.2, 47.9, 37.7, 31.5, 24.3, 18.9, 14.6, 12.4, 10.2, 8.51]}, "PBEsol": {"bulk": 6.18, "film": [31.2, 24.0, 20.1, 17.6, 14.7, 12.3, 10.3, 9.31, 8.24, 7.38], "line": [67.9, 47.7, 37.5, 31.4, 24.3, 18.9, 14.6, 12.4, 10.3, 8.55]}, "RPBE": {"bulk": 7.23, "film": [33.4, 25.8, 21.7, 19.1, 16.0, 13.6, 11.5, 10.4, 9.34, 8.45], "line": [70.5, 49.9, 39.4, 33.1, 25.8, 20.2, 15.8, 13.6, 11.4, 9.64]}}, "least_and_most_of_the_orientations_tried_in_r²SCAN_uohm_cm": {"film": {"5 nm": [14.4, 21.4], "10 nm": [10.7, 14.1], "20 nm": [8.59, 10.1]}, "line": {"5 nm": [27.2, 38.6], "10 nm": [17.0, 22.2], "20 nm": [11.7, 13.9]}}, "by_top_face_in_r²SCAN_uohm_cm": {"(001), with the current along [100]": {"film": {"5 nm": 18.4, "10 nm": 12.9, "20 nm": 9.65}, "line": {"5 nm": 38.3, "10 nm": 22.0, "20 nm": 13.8}}, "(001), with the current at right angles to [100]": {"film": {"5 nm": 18.4, "10 nm": 12.9, "20 nm": 9.65}, "line": {"5 nm": 38.4, "10 nm": 22.0, "20 nm": 13.8}}, "(110), with the current along [001]": {"film": {"5 nm": 21.4, "10 nm": 14.1, "20 nm": 10.1}, "line": {"5 nm": 38.6, "10 nm": 22.2, "20 nm": 13.9}}, "(110), with the current at right angles to [001]": {"film": {"5 nm": 15.7, "10 nm": 11.3, "20 nm": 8.72}, "line": {"5 nm": 27.3, "10 nm": 17.1, "20 nm": 11.8}}, "(111), with the current along [10-1]": {"film": {"5 nm": 14.4, "10 nm": 10.8, "20 nm": 8.61}, "line": {"5 nm": 27.2, "10 nm": 17.0, "20 nm": 11.7}}, "(111), with the current at right angles to [10-1]": {"film": {"5 nm": 14.4, "10 nm": 10.8, "20 nm": 8.61}, "line": {"5 nm": 31.1, "10 nm": 18.8, "20 nm": 12.3}}}, "mean_resistivity_of_a_10_nm_line": {"range_across_methods_as_percent_of_their_mean": 7.1, "over_copper's_in_the_same_functional": {"r²SCAN": 2.33, "PBEsol": 2.35, "RPBE": 2.33}}, "mean_resistivity_of_a_5_nm_line": {"range_across_methods_as_percent_of_their_mean": 5.4, "over_copper's_in_the_same_functional": {"r²SCAN": 2.17, "PBEsol": 2.19, "RPBE": 2.14}}, "run_times": ["r²SCAN relaxation of the crystal, with a search for lower electronic states, in the DFT code (4 atoms): 15 s on 16 vCPUs (AMD EPYC).", "PBEsol relaxation of the crystal, with a search for lower electronic states, in the DFT code (4 atoms): 10 s on 32 vCPUs (AMD EPYC).", "RPBE relaxation of the crystal, with a search for lower electronic states, in the DFT code (4 atoms): 12 s on 32 vCPUs (AMD EPYC).", "r²SCAN phonons and phonon-limited resistivity, in the DFT code (4 atoms): 182 s on 32 vCPUs (AMD EPYC).", "PBEsol phonons and phonon-limited resistivity, in the DFT code (4 atoms): 95 s on 32 vCPUs (AMD EPYC).", "RPBE phonons and phonon-limited resistivity, in the DFT code (4 atoms): 103 s on 32 vCPUs (AMD EPYC)."]}